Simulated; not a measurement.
{"formula": "CaFe3Si2", "space_group": "P6_3/mmc", "property": "plasma frequency and Fermi velocity", "method": {"name": "r²SCAN", "program": "The DFT code and BoltzTraP2 26.3.1", "known_error": "In our tests on 28 metals, its plasma frequencies missed the measured ones by 13% in the median and were mostly too high, most of all in the magnets Fe and FeSn, at 1.7 and 2.6 times the measured."}, "notes": ["BoltzTraP2 interpolated the bands from 99 irreducible k-points. The sums over the Fermi surface are at 300 K, without spin–orbit coupling. The plasma frequency is Drude's, unscreened. All electrons are taken to have one mean free path λ, which isn't calculated. Correlations that make electrons heavier are left out.", "These are the figures of the magnetic order that is given, and can change much with that order.", "The remaining notes are on the crystal's structure and ground state.", "r²SCAN puts the magnetic metals Cr, Fe and Co too low in energy beside many of their compounds, so one that has been made can seem unstable, most of all where that element is among its competing phases.", "r²SCAN can give a metal moments that are too large, or that the real one lacks, and can choose the wrong order."], "caution": "The crystal's structure or ground state is in some doubt; see the notes after the results.", "structure": {"cell": {"a": 3.957, "c": 13.901}, "sites": [["Ca", "2b", 0, 0, 0.25], ["Fe", "2a", 0, 0, 0], ["Fe", "4f", "1/3", "2/3", 0.068], ["Si", "4f", "1/3", "2/3", 0.6001]], "relaxed_in": "r²SCAN", "starting_structure": "a calculated one from the Alexandria database"}, "values": {"plasma_frequency_eV": 4.46, "rms_fermi_velocity_1e5_m_per_s": 5.13, "resistivity_times_mean_free_path_1e-16_ohm_m2": 14.2, "lowest_plasma_frequency_eV": 1.57, "highest_plasma_frequency_eV": 5.35, "resistivity_times_mean_free_path_along_best_axis_1e-16_ohm_m2": 9.99, "resistivity_times_mean_free_path_along_worst_axis_1e-16_ohm_m2": 84.7, "spin_polarisation_of_current_percent": 43}, "ground_state": {"method": "r²SCAN", "program": "dft", "energy_above_hull_meV_per_atom": 16, "magnetic_order": "ferromagnetic", "kind_of_order_is_decided_in_this_method": false}, "notes_on_the_results": {"notes": ["The plasma frequency is 5.35 eV in the ab plane and 1.57 along c, with a root mean square of 4.46.", "The resistivity times λ is 9.99 × 10⁻¹⁶ Ω m² in the ab plane and 84.7 along c, with a harmonic mean of 14.2.", "The mean plasma frequency is 3.77 eV for the majority spin and 2.39 eV for the minority spin, which add in squares. In these sums the two spins have 0.18 and 0.27 states per eV and atom, with root-mean-square velocities of 6.88 and 3.54 × 10⁵ m/s. With one relaxation time, the current's spin polarisation is 43%, in favour of the majority spin.", "The remaining notes are on the crystal's structure and ground state.", "The magnetic order is undecided, since the lowest states are too close to rank with confidence."]}, "run_times": {"this_property": ["r²SCAN single point with band energies, 3 runs (12 atoms, 676 k-points, spin-polarised): from 23 s (bands at 57 k-points) to 29 s (bands at 320 k-points) on 16 vCPUs (AMD EPYC), summing to 78 s.", "BoltzTraP2, band interpolation and Boltzmann transport, 2 runs (12 atoms): 13 s (19 bands, 57 irreducible k-points) and 13 s (18 bands, 99 irreducible k-points) on 4 vCPUs (Intel Xeon).", "Together these used 23 vCPU-minutes."]}}